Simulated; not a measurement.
{"formula": "Na2Ti3O7", "space_group": "P2_1/m", "property": "the optical frequencies, with the atoms that move in each", "method": {"name": "lattice dynamics at Γ, starting from the crystal as relaxed in vdW-DF3-opt2", "program": "VASP 6.6.1", "run_in": "vdW-DF3-opt2", "as_run": ["VASP calculated the vibrations at Γ from displacements in vdW-DF3-opt2, for the relaxed crystal."], "in_general": "The harmonic frequencies at the zone centre of the primitive cell are calculated in the ground state's own method and magnetic order, for a metal or an insulator. They leave out the longitudinal shift, anharmonicity and the rest of the zone, so they can't show that a crystal is stable. Against 15 or more crystals' measurements, r²SCAN's and HSE06's highest frequency was typically 2 or 3% off, more if soft. Our DFT code gives the force constants, or VASP the forces on displaced atoms, from which our own scripts take them. The scripts impose the crystal's symmetry and the acoustic sum rule, and find the modes."}, "notes": ["VASP calculated the vibrations at Γ from displacements in vdW-DF3-opt2, for the relaxed crystal."], "structure": {"cell": {"a": 8.555, "b": 3.792, "c": 9.137, "beta": 101.79}, "sites": [["Na", "2e", -0.0013, 0.25, 0.1584], ["Na", "2e", 0.1825, 0.25, 0.5859], ["Ti", "2e", 0.5303, 0.25, 0.2798], ["Ti", "2e", 0.6475, 0.25, 0.9855], ["Ti", "2e", 0.7498, 0.25, 0.6769], ["O", "2e", 0.3024, 0.25, 0.3161], ["O", "2e", 0.4145, 0.25, 0.0431], ["O", "2e", 0.5153, 0.25, 0.7541], ["O", "2e", 0.6478, 0.25, 0.4636], ["O", "2e", 0.7194, 0.25, 0.1888], ["O", "2e", 0.8265, 0.25, 0.9094], ["O", "2e", 0.9451, 0.25, 0.6526]], "relaxed_in": "vdW-DF3-opt2", "starting_structure": "a measured one from the Crystallography Open Database"}, "values": {"lowest_optical_vibration_at_Γ_in_cm⁻¹": 73, "highest_vibration_at_Γ_without_the_longitudinal_shift_in_cm⁻¹": 886}, "notes_on_the_results": {"notes": ["Optical vibrations at Γ in cm⁻¹, each with the element that has the largest share of its kinetic energy: 73 (90% Na), 73 (87% Na), 99 (37% Ti), 112 (62% Ti), 115 (77% Na), 116 (48% Na), 116 (89% Na), 117 (82% Na), 138 (67% Na), 149 (55% O), 151 (44% Na), 152 (55% O), 155 (69% Na), 166 (36% Ti), 167 (72% Ti), 188 (47% Na), 190 (67% Ti), 191 (60% Ti), 201 (56% Na), 211 (80% O), 215 (49% Na), 216 (83% O), 226 (46% Ti), 227 (39% Na), 229 (52% O), 243 (63% O), 246 (70% O), 251 (67% O), 252 (34% Ti), 266 (67% O), 273 (53% Ti), 274 (80% O), 275 (50% Ti), 278 (77% O), 282 (56% O), 286 (70% O), 288 (74% O), 303 (54% O), 307 (78% O), 310 (55% O), 324 (72% O), 337 (52% Ti), 339 (88% O), 373 (77% O), 373 (83% O), 385 (95% O), 398 (73% O), 428 (88% O), 434 (89% O), 451 (95% O), 465 (89% O), 467 (86% O), 467 (92% O), 482 (84% O), 509 (93% O), 534 (75% O), 544 (76% O), 560 (72% O), 565 (96% O), 606 (98% O), 629 (99% O), 650 (67% O), 666 (69% O), 697 (89% O), 722 (88% O), 799 (79% O), 820 (81% O), 864 (77% O), 886 (83% O). In a polar crystal these are the transverse frequencies.", "Each element's frequency in cm⁻¹, if one of its atoms moved in every primitive cell, all in step, with the other atoms held, as a root mean square over sites and directions: Na 169, Ti 344 and O 455. That leaves out the forces between an atom and its own copies, the nearest 3.8 Å away, so an atom that moved alone could be far faster. The root mean square of all the frequencies at Γ, with the three acoustic ones as zero, is 394 cm⁻¹."]}, "run_times": {"this_calculation": ["VASP, vdW-DF3-opt2 forces in one displaced cell for Γ phonons, 48 runs (24 atoms, 36 k-points): 2.4 to 7.2 min each on 16 vCPUs, summing to 3.4 h."]}}